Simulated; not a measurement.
{"formula": "RuCuZnGa", "space_group": "Pmmm", "property": "orbital make-up of the electronic states", "method": {"name": "r²SCAN, with Löwdin's projections of the states", "program": "our DFT code", "known_error": "In our tests on 61 crystals, our DFT code and VASP agreed within 0.05 eV on a centre and 1 point on a share nine times in ten, but another choice of orbitals often changes a share by 10 to 60% of itself, and typically moves a centre by 0.1 eV, or by 0.3 for an early metal's d and 0.7 for a metal's p."}, "notes": ["Our DFT code projects the states on free atoms' orbitals, made orthogonal by Löwdin's method, and our own script averages over energy, so counts and shares are approximate.", "A shell's centre is the mean energy of the middle 80% of its filled states, over all its element's atoms, and its marks are the means around their 10% and 90% points. Its count includes its share of the bonds, so a formally empty shell has one too.", "In our tests against measurement (in arXiv:1505.05245 and arXiv:2007.11150), r²SCAN put the d states of Zn and Cd 1.6 to 3.2 eV too high.", "Energies are from the Fermi level, and states are counted down to −12 eV, or −17 for Zn 3d, Ga 4s and Ga 4p. A shell may have gaps between its marks, so its centre is a mean and needn't be a level. Weight in a distant band can pull a mark far out, and the centre too.", "Densities of states are of both spins, and are converged to about 5%, except beside narrow peaks and in dips. Those at the Fermi level are averaged over about 0.1 eV, so beside a steep edge they take in its tail.", "The rest of the states lies in shells that aren't named, such as most elements' outer s, or in no orbital, as between the atoms. Most metals' empty p shells aren't projected on, so their neighbours' counts and shares take in part of that weight."], "values": {"filled_shells": {"Ru 4d": {"electrons_per_atom": 7.8, "centre_eV": -2.53, "lower_mark_eV": -5.5, "upper_mark_eV": -0.9}, "Cu 3d": {"electrons_per_atom": 9.7, "centre_eV": -3.69, "lower_mark_eV": -4.9, "upper_mark_eV": -2.5}, "Zn 3d": {"electrons_per_atom": 10.0, "centre_eV": -7.73, "lower_mark_eV": -8.0, "upper_mark_eV": -6.9}, "Ga 4s": {"electrons_per_atom": 1.2, "centre_eV": -7.82, "lower_mark_eV": -10.1, "upper_mark_eV": -3.7}, "Ga 4p": {"electrons_per_atom": 2.5, "centre_eV": -4.51, "lower_mark_eV": -8.2, "upper_mark_eV": -1.5}}, "states_at_the_fermi_level_per_eV_per_atom": 0.35, "mean_states_per_eV_per_atom_in_ranges_from_the_fermi_level": {"−1.5 to 0 eV": 0.41, "−0.3 to 0 eV": 0.31, "0 to 0.3 eV": 0.38, "0 to 1.5 eV": 0.4}, "shares_at_the_fermi_level_percent": {"Ru 4d": 52, "Ga 4p": 21, "Cu 3d": 8, "Ga 4s": 2, "Zn 3d": 1, "the rest": 17}, "states_at_the_fermi_level_per_eV_per_atom_of_its_element": {"Ru 4d": 0.72, "Cu 3d": 0.11, "Zn 3d": 0.013, "Ga 4s": 0.027, "Ga 4p": 0.29}}, "structure": {"cell": {"a": 3.142, "b": 4.023, "c": 4.141}, "sites": [["Ru", "1a", 0, 0, 0], ["Cu", "1g", 0, 0.5, 0.5], ["Zn", "1d", 0.5, 0, 0.5], ["Ga", "1f", 0.5, 0.5, 0]], "relaxed_in": "r²SCAN", "starting_structure": "a calculated one from the Alexandria database"}, "ground_state": {"method": "r²SCAN", "program": "our DFT code", "energy_above_hull_meV_per_atom": 19, "magnetic_order": "none"}, "notes_on_the_results": {"notes": ["Within 1.5 eV of the Fermi level the density of states, per eV and atom and averaged over about 0.1 eV, is highest (0.57) at −1.25 eV. Within 1.5 eV of the Fermi level it is lowest (0.28) at −0.45 eV."]}, "run_times": {"this_property": ["Our DFT code, r²SCAN single point with density of states (4 atoms, 891 k-points, 5,376-point k-mesh for the density of states): 32 s on 4 vCPUs (AMD EPYC)."]}}